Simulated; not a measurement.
{"formula": "DyAl3", "space_group": "P6_3/mmc", "property": "phonon-limited electrical resistivity", "method": {"name": "Harmonic phonons and their coupling to the electrons by linear response in r²SCAN, without spin–orbit coupling, and then the Boltzmann equation, whose result our own script scales to the converged plasma energy", "program": "our DFT code", "known_error": "In our tests it gave 0.35 to 1.6 times the measured resistivities of 37 compounds, and typically 0.85 times, but no crystal in those tests has 4f moments."}, "notes": ["The mesh of phonons stands for a supercell 12 Å wide. The electrons' smearing of 0.4 eV, with which the phonons were calculated, can hide a weak charge-density wave. For the sums over the Fermi surface, the phonons and their coupling were interpolated onto a much denser mesh.", "The resistivity that is given without an axis is the inverse of the conductivity's mean over directions, the mean free path is a mean too, and the plasma energy a root mean square.", "The mean free path isn't scaled to the converged plasma energy, and its convergence with the mesh for the Fermi surface wasn't checked. With an eighth of the points on the mesh for the Fermi surface, the resistivity comes out within 1%, and the wire's differs by under 1%. The full mesh's density of states is within 3% of the converged one. The phonons' own mesh wasn't refined.", "The 4f moments of Dy, which would scatter the carriers too, are left out.", "In our tests on 20 superconductors, λ in r²SCAN was typically 1.5 times the value inferred from experiment.", "The remaining notes are on the crystal's structure and ground state.", "Dy is calculated as trivalent, with its 4f electrons held in the core, so their moment and levels are left out. Its PAW file is pslibrary's, regenerated with an added f projector that was set by agreement with VASP."], "values": {"resistivity_300K_microohm_cm": 13, "resistivity_by_axis_300K_microohm_cm": {"a": 15, "c": 10}, "resistivity_rise_300K_percent_per_K": 0.38, "resistivity_77K_microohm_cm": 1.5, "resistivity_of_8nm_wire_along_best_of_three_axes_300K_microohm_cm": 30, "current_weighted_mean_free_path_300K_nm": 17, "drude_lifetime_300K_fs": 19, "electronic_thermal_conductivity_by_wiedemann_franz_300K_W_per_m_K": 57, "plasma_energy_eV": 4.5, "plasma_energy_by_axis_eV": {"a": 4.3, "c": 4.9}, "root_mean_square_fermi_speed_1e6_m_per_s": 0.8, "states_of_both_spins_at_fermi_level_per_eV_per_atom": 0.23, "electron_phonon_coupling_lambda": 0.23, "transport_electron_phonon_coupling": 0.23, "phonon_energy_below_which_half_of_the_transport_coupling_lies_meV": 22, "phonon_energy_below_which_half_of_the_resistivity_at_77K_lies_meV": 15}, "structure": {"cell": {"a": 6.084, "c": 9.511}, "sites": [["Dy", "2a", 0, 0, 0], ["Dy", "2c", "1/3", "2/3", 0.25], ["Al", "6g", 0.5, 0, 0], ["Al", "6h", 0.8167, 0.6334, 0.25]], "relaxed_in": "r²SCAN", "starting_structure": "a calculated one from the Materials Project"}, "ground_state": {"method": "r²SCAN", "program": "our DFT code", "energy_above_hull_meV_per_atom": 6, "magnetic_order_without_4f_moments": "none"}, "notes_on_the_results": {"notes": ["In μΩ cm, the resistivity is 1207 times the transport coupling, λ_tr, over the square of the plasma energy in eV, times 0.92 for how fully 300 K excites the phonons, and times 0.99 for the rest: the current favours the states that scatter least, and the bands change within kT of the Fermi level. The rise with temperature and the value at 77 K are by Ziman's formula, which at 77 K lay 10 to 80% above the full Boltzmann equation in our tests.", "The wire is a square one along c, the best of three directions at right angles, whose walls scatter every electron diffusely. Wires in other directions may differ: in our two tests on cubic metals, they gave up to 7% more in NiAl, and about twice as much in ReO₃.", "The remaining notes are on the crystal's structure and ground state.", "The crystal lies 6 meV per atom above another structure of this formula, one from the Materials Project in space group P6_3/mmc too but with its atoms arranged differently."]}, "run_times": {"this_property": ["Our DFT code, r²SCAN single point, 2 runs (16 atoms): 7 s (48 k-points) and 18 s (384 k-points) on 4 vCPUs (Intel Xeon).", "Our DFT code, r²SCAN relaxation (16 atoms, 144 k-points, 2 steps): 17 s on 16 vCPUs (Intel Xeon).", "Our DFT code, r²SCAN DFPT electron–phonon coupling with its ground state, Boltzmann resistivity and Eliashberg equations (16 atoms, 6×6×6 k-mesh, 2×2×2 q-mesh, 14×14×14 fine k- and q-mesh): 20 min on 60 vCPUs (Intel Xeon).", "Together these used 20 vCPU-hours."]}}